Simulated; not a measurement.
{"series": "Dopants on 2.08% of the S sites of HfS₂ (6.2×10²⁰ cm⁻³)", "what_changes": "the dopant", "about": "These values are gathered from the members' own records, and the series may have further members that aren't given here. A pair of members is compared in the methods that have both. The methods disagree on it if two put it in opposite orders, each by more than any stated margin, and it's otherwise too close to tell if one is within that margin. Signs are counted likewise. A percentage is null where the mean size is within the margin. Agreement between methods doesn't show that they're right.", "quantities": [{"quantity": "free electrons for each dopant, with holes negative", "methods_and_checks": ["Plane-wave PAW calculations in VASP 6.6.1 (our patched build) of ordered supercells with the undoped lattice, on r²SCAN's structures (with rVV10 in a layered host), with no spin–orbit coupling. Our own script unfolds their bands onto the host's."], "members": [{"member": "N", "HSE06": -1.0, "r²SCAN": -1.0, "TASK": -1.0, "LAK": -1.0}, {"member": "P", "note": "In HSE06, r²SCAN, TASK and LAK it has a moment. In HSE06, r²SCAN, TASK and LAK a band edge isn't well defined.", "HSE06": 0.0, "r²SCAN": 0.0, "TASK": 0.0, "LAK": 0.0}, {"member": "Cl", "HSE06": 1.0, "r²SCAN": 1.0, "TASK": 1.0, "LAK": 1.0}, {"member": "As", "note": "In HSE06, r²SCAN, TASK and LAK it has a moment. In HSE06, r²SCAN, TASK and LAK a band edge isn't well defined.", "HSE06": 0.0, "r²SCAN": 0.0, "TASK": 0.0, "LAK": 0.0}, {"member": "Br", "HSE06": 1.0, "r²SCAN": 1.0, "TASK": 1.0, "LAK": 1.0}], "agreement": {"margin": 0.15, "all methods": {"on_each_member's_sign": {"agree": 3, "disagree": 0, "too_close_to_tell": 2}, "on_each_pair's_order": {"agree": 8, "disagree": 0, "too_close_to_tell": 2}}, "r²SCAN against HSE06": {"on_each_member's_sign": {"agree": 3, "disagree": 0, "too_close_to_tell": 2}, "on_each_pair's_order": {"agree": 8, "disagree": 0, "too_close_to_tell": 2}, "mean_difference": 0.0, "mean_absolute_difference_as_percent_of_the_mean_size": 0.0, "mean_absolute_difference_in_changes_between_members_as_percent_of_their_mean_size": 0.0}, "TASK against HSE06": {"on_each_member's_sign": {"agree": 3, "disagree": 0, "too_close_to_tell": 2}, "on_each_pair's_order": {"agree": 8, "disagree": 0, "too_close_to_tell": 2}, "mean_difference": 0.0, "mean_absolute_difference_as_percent_of_the_mean_size": 0.0, "mean_absolute_difference_in_changes_between_members_as_percent_of_their_mean_size": 0.0}, "LAK against HSE06": {"on_each_member's_sign": {"agree": 3, "disagree": 0, "too_close_to_tell": 2}, "on_each_pair's_order": {"agree": 8, "disagree": 0, "too_close_to_tell": 2}, "mean_difference": 0.0, "mean_absolute_difference_as_percent_of_the_mean_size": 0.0, "mean_absolute_difference_in_changes_between_members_as_percent_of_their_mean_size": 0.0}}}, {"quantity": "the change in the gap between the host's band edges, at the undoped lattice, in eV", "methods_and_checks": ["Plane-wave PAW calculations in VASP 6.6.1 (our patched build) of ordered supercells with the undoped lattice, on r²SCAN's structures (with rVV10 in a layered host), with no spin–orbit coupling. Our own script unfolds their bands onto the host's. None of these functionals has the carriers' dynamical screening, which narrows a real doped crystal's gap, and only the hybrid has part of their exchange. The gap's narrowing by carriers missed our check: for Si in β-Ga₂O₃ and Zn in GaAs, HSE06 gave only about 12% of that inferred from measurements, and the meta-GGAs about 5%. For 11 isovalent dopants in tetrahedral hosts and In₂O₃, HSE06's change of gap, with the lattice free, always had the measured sign, and a median error of 0.02 eV, or 18% (15 to 34% in the meta-GGAs). It missed our check on the differences between one host's dopants. The array's shape matters. For 147 dopants in two shapes of cell, scaled to one concentration, r²SCAN's change of gap differed by a median of 0.012 eV (28% of it), and for one in ten by over 0.04 eV, or more than its own size. The edges are the host's own, at a point 0.17 Å⁻¹ from Γ and at L, and each is the mean of any states that the dopant splits, at one k-point of the cell. Its own states, a split-off one or another valley may lie further into the gap."], "members": [{"member": "N", "HSE06": 0.086, "r²SCAN": 0.092, "TASK": 0.093, "LAK": 0.089}, {"member": "P", "note": "In HSE06, r²SCAN, TASK and LAK it has a moment. In HSE06, r²SCAN, TASK and LAK a band edge isn't well defined."}, {"member": "Cl", "HSE06": 0.017, "r²SCAN": 0.035, "TASK": 0.026, "LAK": 0.035}, {"member": "As", "note": "In HSE06, r²SCAN, TASK and LAK it has a moment. In HSE06, r²SCAN, TASK and LAK a band edge isn't well defined."}, {"member": "Br", "HSE06": 0.007, "r²SCAN": 0.027, "TASK": 0.017, "LAK": 0.027}], "agreement": {"margin": 0.01, "all methods": {"on_each_member's_sign": {"agree": 2, "disagree": 0, "too_close_to_tell": 1}, "on_each_pair's_order": {"agree": 2, "disagree": 0, "too_close_to_tell": 1}}, "r²SCAN against HSE06": {"on_each_member's_sign": {"agree": 2, "disagree": 0, "too_close_to_tell": 1}, "on_each_pair's_order": {"agree": 2, "disagree": 0, "too_close_to_tell": 1}, "mean_difference": 0.0147, "mean_absolute_difference_as_percent_of_the_mean_size": 40.0, "mean_absolute_difference_in_changes_between_members_as_percent_of_their_mean_size": 17.7}, "TASK against HSE06": {"on_each_member's_sign": {"agree": 2, "disagree": 0, "too_close_to_tell": 1}, "on_each_pair's_order": {"agree": 2, "disagree": 0, "too_close_to_tell": 1}, "mean_difference": 0.00867, "mean_absolute_difference_as_percent_of_the_mean_size": 23.6, "mean_absolute_difference_in_changes_between_members_as_percent_of_their_mean_size": 3.8}, "LAK against HSE06": {"on_each_member's_sign": {"agree": 2, "disagree": 0, "too_close_to_tell": 1}, "on_each_pair's_order": {"agree": 2, "disagree": 0, "too_close_to_tell": 1}, "mean_difference": 0.0137, "mean_absolute_difference_as_percent_of_the_mean_size": 37.3, "mean_absolute_difference_in_changes_between_members_as_percent_of_their_mean_size": 21.5}}}, {"quantity": "the change in the gap once the lattice is free, in eV", "methods_and_checks": ["Plane-wave PAW calculations in VASP 6.6.1 (our patched build) of ordered supercells with the undoped lattice, on r²SCAN's structures (with rVV10 in a layered host), with no spin–orbit coupling. Our own script unfolds their bands onto the host's. None of these functionals has the carriers' dynamical screening, which narrows a real doped crystal's gap, and only the hybrid has part of their exchange. The gap's narrowing by carriers missed our check: for Si in β-Ga₂O₃ and Zn in GaAs, HSE06 gave only about 12% of that inferred from measurements, and the meta-GGAs about 5%. For 11 isovalent dopants in tetrahedral hosts and In₂O₃, HSE06's change of gap, with the lattice free, always had the measured sign, and a median error of 0.02 eV, or 18% (15 to 34% in the meta-GGAs). It missed our check on the differences between one host's dopants. The array's shape matters. For 147 dopants in two shapes of cell, scaled to one concentration, r²SCAN's change of gap differed by a median of 0.012 eV (28% of it), and for one in ten by over 0.04 eV, or more than its own size. The edges are the host's own, at a point 0.17 Å⁻¹ from Γ and at L, and each is the mean of any states that the dopant splits, at one k-point of the cell. Its own states, a split-off one or another valley may lie further into the gap. To that is added the undoped host's change of gap, in r²SCAN+rVV10, under the strain that would free the doped cell."], "members": [{"member": "N", "HSE06": 0.034, "r²SCAN": 0.04, "TASK": 0.041, "LAK": 0.036}, {"member": "P", "note": "In HSE06, r²SCAN, TASK and LAK it has a moment. In HSE06, r²SCAN, TASK and LAK a band edge isn't well defined."}, {"member": "Cl", "HSE06": 0.016, "r²SCAN": 0.035, "TASK": 0.025, "LAK": 0.034}, {"member": "As", "note": "In HSE06, r²SCAN, TASK and LAK it has a moment. In HSE06, r²SCAN, TASK and LAK a band edge isn't well defined."}, {"member": "Br", "HSE06": 0.022, "r²SCAN": 0.042, "TASK": 0.031, "LAK": 0.041}], "agreement": {"margin": 0.01, "all methods": {"on_each_member's_sign": {"agree": 3, "disagree": 0}, "on_each_pair's_order": {"agree": 0, "disagree": 0, "too_close_to_tell": 3}}, "r²SCAN against HSE06": {"on_each_member's_sign": {"agree": 3, "disagree": 0}, "on_each_pair's_order": {"agree": 0, "disagree": 0, "too_close_to_tell": 3}, "mean_difference": 0.015, "mean_absolute_difference_as_percent_of_the_mean_size": 62.5, "mean_absolute_difference_in_changes_between_members_as_percent_of_their_mean_size": 77.8}, "TASK against HSE06": {"on_each_member's_sign": {"agree": 3, "disagree": 0}, "on_each_pair's_order": {"agree": 1, "disagree": 0, "too_close_to_tell": 2}, "mean_difference": 0.00833, "mean_absolute_difference_as_percent_of_the_mean_size": 34.7, "mean_absolute_difference_in_changes_between_members_as_percent_of_their_mean_size": 11.1}, "LAK against HSE06": {"on_each_member's_sign": {"agree": 3, "disagree": 0}, "on_each_pair's_order": {"agree": 0, "disagree": 0, "too_close_to_tell": 3}, "mean_difference": 0.013, "mean_absolute_difference_as_percent_of_the_mean_size": 54.2, "mean_absolute_difference_in_changes_between_members_as_percent_of_their_mean_size": 94.4}}}, {"quantity": "the lattice's mean linear strain over the dopants' density, in Å³", "methods_and_checks": ["r²SCAN+rVV10 in VASP 6.6.1 (our patched build): the stress of an ordered supercell, relaxed at the undoped lattice, over the host's stiffness. Against measured lattices, for 17 dopants in Si, Ge, diamond, GaAs, GaSb and two oxides, the median error in the strain over the dopants' density was 0.25 Å³, or 9%, with every sign right, which passed our check. In those oxides, Nb's in SrTiO₃ was 1% too large, and Sn's in In₂O₃ 37% too small. It has no layered host."], "members": [{"member": "N", "r²SCAN+rVV10": -6.55}, {"member": "P", "note": "In HSE06, r²SCAN, TASK and LAK it has a moment. In HSE06, r²SCAN, TASK and LAK a band edge isn't well defined.", "r²SCAN+rVV10": -1.06}, {"member": "Cl", "r²SCAN+rVV10": -0.39}, {"member": "As", "note": "In HSE06, r²SCAN, TASK and LAK it has a moment. In HSE06, r²SCAN, TASK and LAK a band edge isn't well defined.", "r²SCAN+rVV10": -0.16}, {"member": "Br", "r²SCAN+rVV10": 1.6}]}, {"quantity": "the strain across c over the dopants' density, in Å³", "methods_and_checks": ["r²SCAN+rVV10 in VASP 6.6.1 (our patched build): the stress of an ordered supercell, relaxed at the undoped lattice, over the host's stiffness. Against measured lattices, for 17 dopants in Si, Ge, diamond, GaAs, GaSb and two oxides, the median error in the strain over the dopants' density was 0.25 Å³, or 9%, with every sign right, which passed our check. In those oxides, Nb's in SrTiO₃ was 1% too large, and Sn's in In₂O₃ 37% too small. It has no layered host."], "members": [{"member": "N", "r²SCAN+rVV10": -2.19}, {"member": "P", "note": "In HSE06, r²SCAN, TASK and LAK it has a moment. In HSE06, r²SCAN, TASK and LAK a band edge isn't well defined.", "r²SCAN+rVV10": 2.04}, {"member": "Cl", "r²SCAN+rVV10": -1.94}, {"member": "As", "note": "In HSE06, r²SCAN, TASK and LAK it has a moment. In HSE06, r²SCAN, TASK and LAK a band edge isn't well defined.", "r²SCAN+rVV10": 2.85}, {"member": "Br", "r²SCAN+rVV10": -0.74}]}, {"quantity": "the strain along c over the dopants' density, in Å³", "methods_and_checks": ["r²SCAN+rVV10 in VASP 6.6.1 (our patched build): the stress of an ordered supercell, relaxed at the undoped lattice, over the host's stiffness. Against measured lattices, for 17 dopants in Si, Ge, diamond, GaAs, GaSb and two oxides, the median error in the strain over the dopants' density was 0.25 Å³, or 9%, with every sign right, which passed our check. In those oxides, Nb's in SrTiO₃ was 1% too large, and Sn's in In₂O₃ 37% too small. It has no layered host."], "members": [{"member": "N", "r²SCAN+rVV10": -15.27}, {"member": "P", "note": "In HSE06, r²SCAN, TASK and LAK it has a moment. In HSE06, r²SCAN, TASK and LAK a band edge isn't well defined.", "r²SCAN+rVV10": -7.26}, {"member": "Cl", "r²SCAN+rVV10": 2.7}, {"member": "As", "note": "In HSE06, r²SCAN, TASK and LAK it has a moment. In HSE06, r²SCAN, TASK and LAK a band edge isn't well defined.", "r²SCAN+rVV10": -6.19}, {"member": "Br", "r²SCAN+rVV10": 6.29}]}, {"quantity": "the gap between the cell's own filled and empty bands, at the undoped lattice, in eV", "methods_and_checks": ["Plane-wave PAW calculations in VASP 6.6.1 (our patched build) of ordered supercells with the undoped lattice, on r²SCAN's structures (with rVV10 in a layered host), with no spin–orbit coupling. Our own script unfolds their bands onto the host's. It's over the k-points that were run, and counts the dopant's own bands. It's negative where they overlap, and isn't given where the carriers are clearly free or a band is partly filled."], "members": [{"member": "P", "note": "In HSE06, r²SCAN, TASK and LAK it has a moment. In HSE06, r²SCAN, TASK and LAK a band edge isn't well defined.", "HSE06": 0.803, "r²SCAN": 0.33, "TASK": 0.41, "LAK": 0.53}, {"member": "As", "note": "In HSE06, r²SCAN, TASK and LAK it has a moment. In HSE06, r²SCAN, TASK and LAK a band edge isn't well defined.", "HSE06": 0.769, "r²SCAN": 0.305, "TASK": 0.495, "LAK": 0.625}], "agreement": {"margin": 0.01, "all methods": {"on_each_member's_sign": {"agree": 2, "disagree": 0}, "on_each_pair's_order": {"agree": 0, "disagree": 1}}, "r²SCAN against HSE06": {"on_each_member's_sign": {"agree": 2, "disagree": 0}, "on_each_pair's_order": {"agree": 1, "disagree": 0}, "mean_difference": -0.469, "mean_absolute_difference_as_percent_of_the_mean_size": 59.6, "mean_absolute_difference_in_changes_between_members_as_percent_of_their_mean_size": 26.5}, "TASK against HSE06": {"on_each_member's_sign": {"agree": 2, "disagree": 0}, "on_each_pair's_order": {"agree": 0, "disagree": 1}, "mean_difference": -0.334, "mean_absolute_difference_as_percent_of_the_mean_size": 42.4, "mean_absolute_difference_in_changes_between_members_as_percent_of_their_mean_size": 350.0}, "LAK against HSE06": {"on_each_member's_sign": {"agree": 2, "disagree": 0}, "on_each_pair's_order": {"agree": 0, "disagree": 1}, "mean_difference": -0.209, "mean_absolute_difference_as_percent_of_the_mean_size": 26.5, "mean_absolute_difference_in_changes_between_members_as_percent_of_their_mean_size": 379.4}}}, {"quantity": "the electrons' optical mass, in free electron masses", "methods_and_checks": ["Plane-wave PAW calculations in VASP 6.6.1 (our patched build) of ordered supercells with the undoped lattice, on r²SCAN's structures (with rVV10 in a layered host), with no spin–orbit coupling. Our own script unfolds their bands onto the host's. The masses missed our check against measured plasma energies: for 10 pairs of host and dopant, HSE06's median error was 32%, and the meta-GGAs' 19 to 34%. In HSE06, Mo in In₂O₃ got no mass, and counts as a miss. P in Ge was within 1%, Sn in In₂O₃ about 10% too light, C in GaAs 45% too heavy, and Nb in SrTiO₃ 65% too light. Two labs' masses for Al in ZnO themselves differ by a factor of 1.8. Between two shapes of cell, for 120 donors and acceptors in r²SCAN, the dopant's effect on the Fermi level differed by a median of 0.006 eV (2% of its depth), and for one in ten by over 0.04 eV (9%). Its effect on the mass differed by under 4% of the mass for nine in ten."], "members": [{"member": "Cl", "HSE06": 0.672, "r²SCAN": 0.726, "TASK": 0.736, "LAK": 0.76}, {"member": "Br", "HSE06": 0.667, "r²SCAN": 0.721, "TASK": 0.731, "LAK": 0.754}], "agreement": {"margin": 0.05, "all methods": {"on_each_member's_sign": {"agree": 2, "disagree": 0}, "on_each_pair's_order": {"agree": 0, "disagree": 0, "too_close_to_tell": 1}}, "r²SCAN against HSE06": {"on_each_member's_sign": {"agree": 2, "disagree": 0}, "on_each_pair's_order": {"agree": 0, "disagree": 0, "too_close_to_tell": 1}, "mean_difference": 0.054, "mean_absolute_difference_as_percent_of_the_mean_size": 8.1, "mean_absolute_difference_in_changes_between_members_as_percent_of_their_mean_size": null}, "TASK against HSE06": {"on_each_member's_sign": {"agree": 2, "disagree": 0}, "on_each_pair's_order": {"agree": 0, "disagree": 0, "too_close_to_tell": 1}, "mean_difference": 0.064, "mean_absolute_difference_as_percent_of_the_mean_size": 9.6, "mean_absolute_difference_in_changes_between_members_as_percent_of_their_mean_size": null}, "LAK against HSE06": {"on_each_member's_sign": {"agree": 2, "disagree": 0}, "on_each_pair's_order": {"agree": 0, "disagree": 0, "too_close_to_tell": 1}, "mean_difference": 0.0875, "mean_absolute_difference_as_percent_of_the_mean_size": 13.1, "mean_absolute_difference_in_changes_between_members_as_percent_of_their_mean_size": null}}}, {"quantity": "the electrons' optical mass over that of the undoped host's rigid bands with as many, less one, in %", "methods_and_checks": ["Plane-wave PAW calculations in VASP 6.6.1 (our patched build) of ordered supercells with the undoped lattice, on r²SCAN's structures (with rVV10 in a layered host), with no spin–orbit coupling. Our own script unfolds their bands onto the host's. Between two shapes of cell, for 120 donors and acceptors in r²SCAN, the dopant's effect on the Fermi level differed by a median of 0.006 eV (2% of its depth), and for one in ten by over 0.04 eV (9%). Its effect on the mass differed by under 4% of the mass for nine in ten."], "members": [{"member": "Cl", "HSE06": 2.0, "r²SCAN": 4.0, "TASK": 4.0, "LAK": 4.0}, {"member": "Br", "HSE06": 1.0, "r²SCAN": 4.0, "TASK": 4.0, "LAK": 4.0}], "agreement": {"margin": 8.0, "all methods": {"on_each_member's_sign": {"agree": 0, "disagree": 0, "too_close_to_tell": 2}, "on_each_pair's_order": {"agree": 0, "disagree": 0, "too_close_to_tell": 1}}, "r²SCAN against HSE06": {"on_each_member's_sign": {"agree": 0, "disagree": 0, "too_close_to_tell": 2}, "on_each_pair's_order": {"agree": 0, "disagree": 0, "too_close_to_tell": 1}, "mean_difference": 2.5, "mean_absolute_difference_as_percent_of_the_mean_size": null, "mean_absolute_difference_in_changes_between_members_as_percent_of_their_mean_size": null}, "TASK against HSE06": {"on_each_member's_sign": {"agree": 0, "disagree": 0, "too_close_to_tell": 2}, "on_each_pair's_order": {"agree": 0, "disagree": 0, "too_close_to_tell": 1}, "mean_difference": 2.5, "mean_absolute_difference_as_percent_of_the_mean_size": null, "mean_absolute_difference_in_changes_between_members_as_percent_of_their_mean_size": null}, "LAK against HSE06": {"on_each_member's_sign": {"agree": 0, "disagree": 0, "too_close_to_tell": 2}, "on_each_pair's_order": {"agree": 0, "disagree": 0, "too_close_to_tell": 1}, "mean_difference": 2.5, "mean_absolute_difference_as_percent_of_the_mean_size": null, "mean_absolute_difference_in_changes_between_members_as_percent_of_their_mean_size": null}}}, {"quantity": "the scattering potential for electrons, in eV Å³", "methods_and_checks": ["Plane-wave PAW calculations in VASP 6.6.1 (our patched build) of ordered supercells with the undoped lattice, on r²SCAN's structures (with rVV10 in a layered host), with no spin–orbit coupling. Our own script unfolds their bands onto the host's. The array folds host states near the conduction edge onto each other, and the dopant's self-consistent potential mixes them. The scattering potential is the root-mean-square matrix element between those that first become nearly level, about 0.00 eV from the edge and 1.00 Å⁻¹ apart, times the cell's volume. Where a second band is nearly level at the same wavevector, the mean includes the element with it too, which may be zero by symmetry. In the Born approximation the rate of scattering between them goes as its square. It isn't a mobility, and says nothing of scattering between other states. It's left out where the dopant mixes them strongly with further levels. It hasn't been checked against measurements."], "members": [{"member": "Cl", "HSE06": 39.0, "r²SCAN": 25.0, "TASK": 27.0, "LAK": 26.0}, {"member": "Br", "HSE06": 45.0, "r²SCAN": 30.0, "TASK": 32.0, "LAK": 30.0}], "agreement": {"margin": 10.0, "all methods": {"on_each_member's_sign": {"agree": 2, "disagree": 0}, "on_each_pair's_order": {"agree": 0, "disagree": 0, "too_close_to_tell": 1}}, "r²SCAN against HSE06": {"on_each_member's_sign": {"agree": 2, "disagree": 0}, "on_each_pair's_order": {"agree": 0, "disagree": 0, "too_close_to_tell": 1}, "mean_difference": -14.5, "mean_absolute_difference_as_percent_of_the_mean_size": 34.5, "mean_absolute_difference_in_changes_between_members_as_percent_of_their_mean_size": null}, "TASK against HSE06": {"on_each_member's_sign": {"agree": 2, "disagree": 0}, "on_each_pair's_order": {"agree": 0, "disagree": 0, "too_close_to_tell": 1}, "mean_difference": -12.5, "mean_absolute_difference_as_percent_of_the_mean_size": 29.8, "mean_absolute_difference_in_changes_between_members_as_percent_of_their_mean_size": null}, "LAK against HSE06": {"on_each_member's_sign": {"agree": 2, "disagree": 0}, "on_each_pair's_order": {"agree": 0, "disagree": 0, "too_close_to_tell": 1}, "mean_difference": -14.0, "mean_absolute_difference_as_percent_of_the_mean_size": 33.3, "mean_absolute_difference_in_changes_between_members_as_percent_of_their_mean_size": null}}}]}